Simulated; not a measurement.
{"formula": "Rb2Ce2PuS6", "space_group": "C2/m", "property": "Bader charges", "method": {"name": "r²SCAN+rVV10, with Bader's analysis of the density", "program": "our DFT code", "known_error": "In our tests on over 100 crystals, our DFT code's and VASP's mean charges of an element differed by 0.01 e in the median, and by about 0.3 e at most, in perchlorates, where our DFT code's match a calculation with all the electrons."}, "notes": ["A Bader charge is not an oxidation state: in a salt it's usually smaller, and in an alloy it also counts how the atoms share the space.", "Our own script averages the atoms' charges, and gives any maximum of the density on a bond between two like atoms of a non-metal or metalloid to those atoms.", "Electrons between the atoms, as in an electride, count as an atom's unless the density has a maximum there.", "The values leave out spin–orbit coupling.", "The remaining notes are on the crystal's structure and ground state.", "One compound that might be among its lowest competing phases, CePu₂S₅ (structure by analogy, space group Pna2_1, with 32 atoms in its primitive cell), went uncalculated, so the energy above the hull may be too low.", "r²SCAN leaves the 4f electron of trivalent Ce at the Fermi level, which can make an insulator a metal. A partly filled 4f shell has several states in r²SCAN, and a calculation can end in one that is up to 0.1 eV per atom above the lowest.", "A partly filled 5f shell has several states in r²SCAN, and a calculation can end in one that is up to 0.1 eV per atom above the lowest, with another gap and another ranking of the magnetic orders.", "r²SCAN+rVV10 can give a metal moments that are too large, or that the real one lacks, and can choose the wrong order."], "caution": "The crystal's structure or ground state is in some doubt; see the notes after the results.", "values": {"mean_charges_e": {"Rb": 0.82, "Ce": 1.94, "Pu": 1.9, "S": -1.24}, "mean_basin_volumes_Å3": {"Rb": 29.0, "Ce": 19.6, "Pu": 20.4, "S": 34.4}}, "structure": {"cell": {"a": 7.15, "b": 12.422, "c": 8.042, "beta": 107.28}, "sites": [["Rb", "4g", 0, 0.1668, 0], ["Ce", "4h", 0, 0.3341, 0.5], ["Pu", "2c", 0, 0, 0.5], ["S", "4i", 0.2664, 0, 0.3104], ["S", "8j", 0.2275, 0.1678, 0.6893]], "relaxed_in": "r²SCAN+rVV10", "starting_structure": "a calculated one from the Alexandria database"}, "ground_state": {"method": "r²SCAN+rVV10", "program": "our DFT code", "energy_above_hull_meV_per_atom": 23, "magnetic_order": "ferromagnetic", "kind_of_order_is_decided_in_this_method": false}, "notes_on_the_results": {"notes": ["The basins leave out 5% of the cell, where the density is under 0.001 electrons per bohr³.", "The remaining notes are on the crystal's structure and ground state.", "The ground state's moments on plutonium are the spins alone, without the orbital moments that spin–orbit coupling brings. The real moments on plutonium, and their order, may be quite different, or they may vanish.", "The magnetic order is undecided, since the lowest states are too close to rank with confidence.", "The ground state's Fermi level lies less than 0.1 eV below a gap of about 0.5 eV, with 1 hole between them for every 11 atoms. r²SCAN puts the filled 5f levels of plutonium too high and the empty ones too low, which can close a gap, and then makes its magnetic order unreliable."]}, "run_times": {"this_property": ["Our DFT code, r²SCAN+rVV10 single point with Bader charges (11 atoms, 288 k-points, spin-polarised): 10 min on 16 vCPUs (Intel Xeon)."]}}